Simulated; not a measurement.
{"subject": "A step of wet etching: the Ge–Si bond of GeH₂(OH)–SiH₃, attacked in water by OH⁻, with 3 further water molecules", "context": "The cluster is a free molecule that stands for one site of SiGe, with no lattice to hold it. The etchant is met in TMAH, KOH and ammonia baths. Clusters and etchants are crossed systematically, so this needn't be a workable etch, and one step's rate isn't a film's etch rate.", "cluster_smiles": "[OH][GeH2:1][SiH3:2]", "etchant_smiles": "[OH-:3]", "numbered_atoms": "1 is the centre, 2 leaves it, and 3 or an atom like it attacks. Protons on N, O, S and halogens are free to move, so the names are of the starting forms.", "total_charge": -1, "method": {"search": "A learned potential (OrbMol-v2), with a correction for the solvent that we fitted to DFT, searched at random for the complexes, intermediates and saddles, with protons passing directly or by way of the other molecules. It kept only paths on which the named etchant breaks the named bond, though a water may bind the centre too, and which leave the cluster's other bonds whole. So an attack by another of the molecules, on another bond or on a capping group may be faster. Most of that search ran on a quicker network that we taught to copy the potential, which then refined the lowest. All structures are closed shells, so no path by way of radicals, or of the solid's own electrons and holes, was searched.", "structures_and_vibrations": "B3LYP-D4 in PySCF, in a C-PCM continuum of water with SMD's radii (but at least 2 Å for metals), then converged the lowest candidates, followed each saddle downhill to both its ends by relaxations in short steps, and gave the vibrations, by differences of its forces. Its basis is def2-SVP on H to F, and def2-TZVP on heavier atoms without the main groups' f functions, with diffuse functions on N, chalcogens and halogens. Every structure, vibration and energy here is from DFT or beyond. ", "energies": "Final energies are single points by PySCF, in the def2-TZVPD basis with density fitting, in SMD's continuum of water at 25 °C, with SMD18's radii for Br and I and at least 2 Å for each metal. Elements past Kr have def2's scalar-relativistic core potentials, and there is no other relativity, no spin–orbit coupling and no counterpoise correction. The second continuum is C-PCM, with 1.2 times the van der Waals radii (1.32 Å for H, and at least 2.4 Å for metals) and no surface tensions. The values in a vacuum are on the same structures. There most ions with two or more negative charges don't bind their last electrons, which only the basis holds in. CCSD(T) is a composite estimate of its basis limit in a vacuum, with ωB97M-V's solvation energy added: Hartree–Fock in quadruple zeta, MP2's correlation extrapolated from triple and quadruple zeta (both by PySCF), and Psi4's DLPNO-CCSD(T) less its local MP2 in triple zeta, with its normal cut-offs, but for a tight one on pairs and looser ones on triples. The bases are jun-cc-pV(n+d)Z for H, B to F and Al to Cl, cc-pwCVnZ for the d block, and aug-cc-pwCVnZ less its highest diffuse shell for the heavier p block, with core potentials from Cu on. The d block's outer cores and the heavier p block's d shells are correlated, and other cores are frozen. On 14 small reactions of ours, the local approximation was 0.014 eV (0.6% of their mean size) from canonical CCSD(T) on average, and at most 0.04 eV (3%), and bound every complex a little too weakly.", "charges_and_bond_orders": "Charges, Wiberg's bond orders (both in intrinsic atomic orbitals) and frontier levels are ωB97M-V's in SMD. Atoms are numbered by their lines in that point's own structure, and angles are in degrees.", "free_energies": "A free energy adds to each method's energy the zero-point and thermal terms of a rigid rotor and harmonic oscillator, with Grimme's free-rotor entropy for soft modes, at 1 mol/L. Each state is the lowest arrangement that was found for it, with no symmetry number or entropy of conformers, so values are for one bond. Changes of conformer and of hydrogen bonds, the moves of protons away from an intermediate's centre or within the reactants' and products' complexes, and a metal's uptake of water are all taken to be fast.", "barriers_and_rates": "The barrier is the largest rise in free energy along the path, from the separate reactants, their complex, or any intermediate that is reached before that rise's top. B3LYP-D4, with estimated thermal terms, judges which minima off the path are so reached. But where such a minimum seemed deep enough to raise the barrier, and its way in lay within about 30 kJ/mol of that top, ωB97M-V at 25 °C settles it for all methods. Every method's barrier is along the path that is lowest by ωB97M-V, which needn't be its own lowest. Rates are Eyring's, with no tunnelling or recrossing. The continuum is that of pure water at 25 °C at every temperature, which is a rough stand-in for a hot or concentrated bath, and its own entropy is counted in the energy. Bringing molecules together costs a gas's entropy here, so a barrier from the separate reactants probably grows too fast with temperature, by roughly 15 kJ/mol in 100 K, and these rates give no reliable activation energy."}, "known_errors": "These calculations missed their check against measurements, in every method. On 31 measured rates of molecules in water, ωB97M-V's barriers are 13 kJ/mol (17%) off on average, which is over a hundredfold in rate. It orders 49 of 53 clearly different pairs of molecules' rates rightly, but its differences are about as far off as the measured ones are large. Against 19 etch rates of Si, Ge and their compounds, each taken as one site's barrier, it's 27 kJ/mol (30%) off, and orders only 16 of 21 clear pairs rightly, so it doesn't predict selectivities. Its 22 activation energies are 30 kJ/mol (51%) too low on average. No molecule tested an oxidation, fluoride's attack on Si, or any bond of Si or Ge but Si–O, and nothing tested HfO₂, ZrO₂, a low-k film or any III–V compound but AlN. For bonds of Ge, ωB97M-V rightly makes SiGe slower than Si in TMAH, but with a barrier 40 kJ/mol (46%) too high. That of Ge in H₂O₂ is 57 (83%) too high, which wrongly makes it slower than Si there, though it really etches far faster. Water's own path also runs in such a bath, so a barrier above water's doesn't mean that this etchant slows the step. In our own tests, three new searches in place of the one, with an earlier and less thorough way of following them up, moved 102 barriers by 4 kJ/mol (6%) on average, 13 of them by over 10, and by at most 26. Converging and vibrating the structures again in a triple-zeta basis on every atom moved 21 smaller cases' barriers by 1.2 kJ/mol (1.4%) on average, and by at most 4. The forces leave out the grid's response. Adding it, on a finer grid, moved 34 structures' free energies by 0.3 kJ/mol on average (0.4% of a typical barrier), and by at most 3.", "separate_reactants": {"about": "The zero of every level is the cluster alone at 1 mol/L, and the etchant together with its waters at 1 mol/L, each in the continuum.", "cluster": {"centre": "Ge2", "centre's_charge": 0.67, "centre's_neighbours": [{"atoms": "Ge2–Si3", "group": "SiH₃, which leaves", "length_ang": 2.39, "bond_order": 0.98, "charge": 0.43}, {"atoms": "Ge2–O1", "group": "OH", "length_ang": 1.836, "bond_order": 0.74, "charge": -0.9, "hydrogen_bonds_accepted": 0, "angle_from_the_leaving_atom": 104}, {"atoms": "Ge2–H5", "group": "H", "length_ang": 1.544, "bond_order": 0.93, "charge": -0.11, "angle_from_the_leaving_atom": 114}, {"atoms": "Ge2–H6", "group": "H", "length_ang": 1.544, "bond_order": 0.93, "charge": -0.11, "angle_from_the_leaving_atom": 114}], "highest_filled_eV": -10.157, "lowest_empty_eV": 1.017}, "etchant_with_its_waters": {"molecules": "OH⁻ + 3 H₂O", "highest_filled_eV": -9.85}}, "mechanism": "associative: the centre takes a new group, and the bond breaks afterwards", "lowest_path_found": [{"point": "the reactants' complex", "molecules": "GeSiH₅O⁻ + 4 H₂O", "free_energy_at_25_C_kJ_per_mol": {"ωB97M-V": 17.4, "PBE0-D3(BJ)": 12.1, "r²SCAN-D4": 7.6, "LC-ωPBE-D3(BJ)": 18.9, "CCSD(T)": 14.4, "ωB97M-V in C-PCM": 10.6}, "energy_without_thermal_terms_by_ωB97M-V_kJ_per_mol": -43.8, "centre": "Ge2", "centre's_charge": 0.64, "centre's_neighbours": [{"atoms": "Ge2–Si3", "group": "SiH₃, which leaves", "length_ang": 2.401, "bond_order": 0.96, "charge": 0.38}, {"atoms": "Ge2–O1", "group": "O", "length_ang": 1.782, "bond_order": 0.87, "charge": -0.96, "hydrogen_bonds_accepted": 3, "angle_from_the_leaving_atom": 109}, {"atoms": "Ge2–H9", "group": "H", "length_ang": 1.554, "bond_order": 0.92, "charge": -0.13, "angle_from_the_leaving_atom": 111}, {"atoms": "Ge2–H10", "group": "H", "length_ang": 1.554, "bond_order": 0.92, "charge": -0.13, "angle_from_the_leaving_atom": 111}]}, {"point": "saddle 1", "what": "Between the two ends of its descents, Ge2–O4 forms and H16 moves from O4 to O5.", "unstable_mode_per_cm": "765i", "that_mode_mostly_changes": ["O5–H16", "O4–H16"], "free_energy_at_25_C_kJ_per_mol": {"ωB97M-V": 39.5, "PBE0-D3(BJ)": 40.8, "r²SCAN-D4": 32.8, "LC-ωPBE-D3(BJ)": 43.9, "CCSD(T)": 49.7, "ωB97M-V in C-PCM": 36.1}, "energy_without_thermal_terms_by_ωB97M-V_kJ_per_mol": -19.5, "centre": "Ge2", "centre's_charge": 0.64, "centre's_neighbours": [{"atoms": "Ge2–Si3", "group": "SiH₃, which leaves", "length_ang": 2.387, "bond_order": 0.97, "charge": 0.4}, {"atoms": "Ge2–O1", "group": "OH", "length_ang": 1.918, "bond_order": 0.58, "charge": -0.91, "hydrogen_bonds_accepted": 1, "angle_from_the_leaving_atom": 101}, {"atoms": "Ge2–O4", "group": "OH₂", "length_ang": 2.426, "bond_order": 0.21, "charge": -0.87, "hydrogen_bonds_accepted": 0, "angle_from_the_leaving_atom": 82}, {"atoms": "Ge2–H9", "group": "H", "length_ang": 1.53, "bond_order": 0.94, "charge": -0.1, "angle_from_the_leaving_atom": 122}, {"atoms": "Ge2–H10", "group": "H", "length_ang": 1.54, "bond_order": 0.94, "charge": -0.1, "angle_from_the_leaving_atom": 117}], "other_changing_bonds": [{"atoms": "O4–H16", "length_ang": 1.178, "bond_order": 0.47}, {"atoms": "O5–H16", "length_ang": 1.254, "bond_order": 0.4}]}, {"point": "intermediate 1", "what": "an adduct", "molecules": "GeSiH₇O₂⁻ + 3 H₂O", "free_energy_at_25_C_kJ_per_mol": {"ωB97M-V": 31.8, "PBE0-D3(BJ)": 35.8, "r²SCAN-D4": 29.5, "LC-ωPBE-D3(BJ)": 39.4, "CCSD(T)": 41.6, "ωB97M-V in C-PCM": 25.4}, "energy_without_thermal_terms_by_ωB97M-V_kJ_per_mol": -38.8, "centre": "Ge2", "centre's_charge": 0.65, "centre's_neighbours": [{"atoms": "Ge2–Si3", "group": "SiH₃, which leaves", "length_ang": 2.394, "bond_order": 0.96, "charge": 0.37}, {"atoms": "Ge2–O1", "group": "OH", "length_ang": 2.061, "bond_order": 0.43, "charge": -0.93, "hydrogen_bonds_accepted": 1, "angle_from_the_leaving_atom": 91}, {"atoms": "Ge2–O4", "group": "OH", "length_ang": 2.054, "bond_order": 0.43, "charge": -0.93, "hydrogen_bonds_accepted": 1, "angle_from_the_leaving_atom": 93}, {"atoms": "Ge2–H9", "group": "H", "length_ang": 1.537, "bond_order": 0.93, "charge": -0.12, "angle_from_the_leaving_atom": 124}, {"atoms": "Ge2–H10", "group": "H", "length_ang": 1.544, "bond_order": 0.92, "charge": -0.12, "angle_from_the_leaving_atom": 118}]}, {"point": "saddle 2", "what": "Between the two ends of its descents, Ge2–Si3 breaks.", "unstable_mode_per_cm": "109i", "that_mode_mostly_changes": ["Ge2–Si3"], "free_energy_at_25_C_kJ_per_mol": {"ωB97M-V": 87.6, "PBE0-D3(BJ)": 90.6, "r²SCAN-D4": 90.8, "LC-ωPBE-D3(BJ)": 105.4, "CCSD(T)": 96.3, "ωB97M-V in C-PCM": 79.7}, "energy_without_thermal_terms_by_ωB97M-V_kJ_per_mol": 30.5, "centre": "Ge2", "centre's_charge": 1.06, "centre's_neighbours": [{"atoms": "Ge2–Si3", "group": "SiH₃, which leaves", "length_ang": 3.147, "bond_order": 0.29, "charge": -0.23}, {"atoms": "Ge2–O1", "group": "OH", "length_ang": 1.837, "bond_order": 0.7, "charge": -0.93, "hydrogen_bonds_accepted": 0, "angle_from_the_leaving_atom": 176}, {"atoms": "Ge2–O4", "group": "OH", "length_ang": 1.848, "bond_order": 0.65, "charge": -0.82, "hydrogen_bonds_accepted": 2, "angle_from_the_leaving_atom": 81}, {"atoms": "Ge2–H9", "group": "H", "length_ang": 1.529, "bond_order": 0.91, "charge": -0.1, "angle_from_the_leaving_atom": 80}, {"atoms": "Ge2–H10", "group": "H", "length_ang": 1.533, "bond_order": 0.89, "charge": -0.12, "angle_from_the_leaving_atom": 79}], "other_imaginary_modes_counted_as_real_per_cm": ["11i"]}, {"point": "intermediate 2", "what": "an intermediate with the bond broken and a new group on the centre", "molecules": "GeH₄O₂ + SiH₃⁻ + 3 H₂O", "free_energy_at_25_C_kJ_per_mol": {"ωB97M-V": 72.2, "PBE0-D3(BJ)": 73.6, "r²SCAN-D4": 70.8, "LC-ωPBE-D3(BJ)": 89.3, "CCSD(T)": 78.7, "ωB97M-V in C-PCM": 68.0}, "energy_without_thermal_terms_by_ωB97M-V_kJ_per_mol": 9.2, "centre": "Ge2", "centre's_charge": 1.16, "centre's_neighbours": [{"atoms": "Ge2–Si3", "group": "SiH₃, which leaves", "length_ang": 4.44, "bond_order": 0, "charge": -0.29}, {"atoms": "Ge2–O1", "group": "OH", "length_ang": 1.81, "bond_order": 0.75, "charge": -0.86, "hydrogen_bonds_accepted": 1, "angle_from_the_leaving_atom": 43}, {"atoms": "Ge2–O4", "group": "OH", "length_ang": 1.81, "bond_order": 0.75, "charge": -0.88, "hydrogen_bonds_accepted": 1, "angle_from_the_leaving_atom": 98}, {"atoms": "Ge2–H9", "group": "H", "length_ang": 1.53, "bond_order": 0.92, "charge": -0.1, "angle_from_the_leaving_atom": 144}, {"atoms": "Ge2–H10", "group": "H", "length_ang": 1.529, "bond_order": 0.92, "charge": -0.1, "angle_from_the_leaving_atom": 73}]}, {"point": "saddle 3", "what": "Between the two ends of its descents, H14 moves from O4 to Si3.", "unstable_mode_per_cm": "1280i", "that_mode_mostly_changes": ["O4–H14", "Si3–H14"], "free_energy_at_25_C_kJ_per_mol": {"ωB97M-V": 85.5, "PBE0-D3(BJ)": 81.2, "r²SCAN-D4": 71.2, "LC-ωPBE-D3(BJ)": 97.1, "CCSD(T)": 89.0, "ωB97M-V in C-PCM": 78.9}, "energy_without_thermal_terms_by_ωB97M-V_kJ_per_mol": 37.5, "centre": "Ge2", "centre's_charge": 1.12, "centre's_neighbours": [{"atoms": "Ge2–Si3", "group": "SiH₃, which leaves", "length_ang": 4.108, "bond_order": 0, "charge": 0.04}, {"atoms": "Ge2–O1", "group": "OH", "length_ang": 1.827, "bond_order": 0.71, "charge": -0.88, "hydrogen_bonds_accepted": 1, "angle_from_the_leaving_atom": 97}, {"atoms": "Ge2–O4", "group": "OH", "length_ang": 1.774, "bond_order": 0.86, "charge": -0.95, "hydrogen_bonds_accepted": 1, "angle_from_the_leaving_atom": 44}, {"atoms": "Ge2–H9", "group": "H", "length_ang": 1.537, "bond_order": 0.91, "charge": -0.12, "angle_from_the_leaving_atom": 74}, {"atoms": "Ge2–H10", "group": "H", "length_ang": 1.539, "bond_order": 0.91, "charge": -0.12, "angle_from_the_leaving_atom": 150}], "other_changing_bonds": [{"atoms": "Si3–H14", "length_ang": 1.81, "bond_order": 0.59}, {"atoms": "O4–H14", "length_ang": 1.273, "bond_order": 0.36}], "other_imaginary_modes_counted_as_real_per_cm": ["14i"]}, {"point": "the products' complex", "molecules": "GeH₃O₂⁻ + SiH₄ + 3 H₂O", "free_energy_at_25_C_kJ_per_mol": {"ωB97M-V": -5.6, "PBE0-D3(BJ)": 6.8, "r²SCAN-D4": -7.1, "LC-ωPBE-D3(BJ)": 3.4, "CCSD(T)": -3.8, "ωB97M-V in C-PCM": -3.6}, "energy_without_thermal_terms_by_ωB97M-V_kJ_per_mol": -58.5, "centre": "Ge2", "centre's_charge": 1.13, "centre's_neighbours": [{"atoms": "Ge2–Si3", "group": "SiH₄, which leaves", "length_ang": 4.653, "bond_order": 0, "charge": 0.57}, {"atoms": "Ge2–O1", "group": "OH", "length_ang": 1.829, "bond_order": 0.71, "charge": -0.93, "hydrogen_bonds_accepted": 0}, {"atoms": "Ge2–O4", "group": "O", "length_ang": 1.752, "bond_order": 0.94, "charge": -1.03, "hydrogen_bonds_accepted": 2}, {"atoms": "Ge2–H9", "group": "H", "length_ang": 1.55, "bond_order": 0.87, "charge": -0.16}, {"atoms": "Ge2–H10", "group": "H", "length_ang": 1.544, "bond_order": 0.9, "charge": -0.14}]}], "barrier": {"at_25_C_kJ_per_mol": {"ωB97M-V": 87.6, "PBE0-D3(BJ)": 90.6, "r²SCAN-D4": 90.8, "LC-ωPBE-D3(BJ)": 105.4, "CCSD(T)": 96.3, "ωB97M-V in C-PCM": 79.7}, "range_over_the_methods_kJ_per_mol": 25.7, "that_range_as_percent_of_ωB97M-V's_barrier": 29, "by_ωB97M-V_it_runs": "from the separate reactants to saddle 2", "its_parts_by_ωB97M-V_kJ_per_mol": {"energy_in_a_vacuum": -38.5, "the_continuum": 69.0, "zero_point_energy": 9.1, "thermal_enthalpy": 0.7, "minus_T_times_entropy": 47.2}, "the_same_rise_by_the_structures'_B3LYP-D4_kJ_per_mol": 106.3}, "rates": [{"celsius": 25, "barrier_by_ωB97M-V_kJ_per_mol": 87.6, "log10_of_the_rate_per_second_with_1_mol_per_L_of_etchant": {"ωB97M-V": -2.6, "PBE0-D3(BJ)": -3.1, "r²SCAN-D4": -3.1, "LC-ωPBE-D3(BJ)": -5.7, "CCSD(T)": -4.1, "ωB97M-V in C-PCM": -1.2}, "log10_of_the_dilute_rate_constant_from_the_separate_reactants_by_ωB97M-V_L_per_mol_s": -2.6}, {"celsius": 80, "barrier_by_ωB97M-V_kJ_per_mol": 96.5, "log10_of_the_rate_per_second_with_1_mol_per_L_of_etchant": {"ωB97M-V": -1.4, "PBE0-D3(BJ)": -1.8, "r²SCAN-D4": -1.9, "LC-ωPBE-D3(BJ)": -4.0, "CCSD(T)": -2.7, "ωB97M-V in C-PCM": -0.2}}], "net_reaction": {"about": "That bond's reaction with the neutral reagent, between separate molecules in the continuum with no explicit water, each at 1 mol/L but for water, which is pure. Against eight measured equilibria, ωB97M-V's net reactions are 28 kJ/mol (109%) too favourable for the four in which HF replaces a borate's OH, and 6 (47%) off on average for the rest.", "smiles": "O + [OH][GeH2][SiH3] >> [OH][GeH2][OH] + [SiH4]", "free_energy_at_25_C_kJ_per_mol": {"ωB97M-V": -36.8, "PBE0-D3(BJ)": -22.3, "r²SCAN-D4": -33.7, "LC-ωPBE-D3(BJ)": -29.0, "CCSD(T)": -31.3, "ωB97M-V in C-PCM": -36.5}, "energy_without_thermal_terms_by_ωB97M-V_kJ_per_mol": -22.5}, "starts_in_the_search": 8351, "series": ["Ge–SiH₃, with H or OH on the centre, in which what changes is the number of OH groups on the centre", "MH₂(OH)–M′H₃, in which what changes is the elements M and M′", "GeH₂(OH)–SiH₃ with each etchant"], "structures_ang": {"the separate cluster": ["O 0.934 -1.454 -1.025", "Ge 0.444 0.295 -0.756", "Si -0.856 0.219 1.249", "H 1.469 -1.551 -1.828", "H -0.347 0.748 -2.002", "H 1.740 1.126 -0.638", "H -2.026 -0.675 1.054", "H -1.332 1.587 1.578", "H -0.026 -0.295 2.367"], "the reactants' complex": ["O -0.726 0.376 0.485", "Ge -1.064 -1.367 0.636", "Si 0.583 -2.600 -0.602", "O 1.734 0.920 1.127", "O 2.263 0.938 -1.628", "O -2.338 2.023 1.707", "O -0.510 1.083 -2.009", "H 0.755 0.724 0.917", "H -2.490 -1.669 0.098", "H -1.038 -1.773 2.136", "H 0.548 -2.221 -2.040", "H 0.348 -4.067 -0.506", "H 1.948 -2.318 -0.082", "H 1.740 1.808 1.514", "H 1.319 1.017 -1.893", "H 2.208 0.951 -0.646", "H -1.712 1.364 1.253", "H -2.093 1.991 2.643", "H -0.835 1.993 -2.079", "H -0.639 0.826 -1.030"], "saddle 1": ["O 2.421 0.730 -1.092", "Ge 0.522 0.624 -1.342", "Si -0.271 1.832 0.558", "O -1.835 0.099 -1.576", "O -2.142 -1.568 0.165", "O 2.523 -0.678 1.317", "O 0.091 -2.085 1.462", "H -2.458 0.829 -1.451", "H 0.515 -0.906 -1.383", "H 0.362 1.312 -2.710", "H -0.781 0.917 1.609", "H 0.819 2.657 1.149", "H -1.373 2.745 0.155", "H 2.721 1.646 -0.997", "H -2.792 -1.242 0.803", "H -2.024 -0.684 -0.717", "H 2.565 -0.176 0.470", "H 1.657 -1.142 1.299", "H -0.765 -1.881 0.957", "H 0.246 -3.030 1.322"], "intermediate 1": ["O -1.021 2.021 0.992", "Ge -0.867 -0.023 1.201", "Si -1.581 -0.339 -1.063", "O -0.414 -2.012 1.445", "O 0.906 2.540 -0.718", "O 1.475 -2.253 -0.373", "O 2.571 0.278 -0.977", "H -1.901 2.288 0.686", "H 0.592 0.245 1.604", "H -1.932 -0.056 2.318", "H -2.052 -1.729 -1.317", "H -2.700 0.587 -1.391", "H -0.477 -0.055 -2.017", "H -1.177 -2.574 1.241", "H 1.440 3.251 -0.336", "H 0.149 2.398 -0.064", "H 2.190 -2.790 -0.002", "H 0.763 -2.229 0.343", "H 1.925 1.008 -0.843", "H 2.110 -0.554 -0.729"], "saddle 2": ["O -1.029 -0.232 1.893", "Ge -0.311 1.015 0.750", "Si 0.788 3.081 -1.354", "O -0.378 -0.045 -0.762", "O -2.695 -1.516 -1.054", "O 0.758 -2.414 2.141", "O 1.199 -2.264 -0.562", "H -0.427 -0.998 2.024", "H -1.379 2.105 0.850", "H 1.110 1.255 1.272", "H 0.964 4.164 -0.293", "H 0.103 3.943 -2.410", "H 2.200 3.132 -1.928", "H -0.092 0.553 -1.482", "H -2.978 -1.660 -0.139", "H -1.875 -0.973 -0.969", "H 0.296 -3.246 2.326", "H 0.967 -2.447 1.174", "H 0.669 -1.438 -0.698", "H 2.111 -2.016 -0.779"], "intermediate 2": ["O -0.911 0.206 1.058", "Ge -0.082 -1.308 1.603", "Si 1.003 2.943 0.925", "O 0.750 -2.017 0.161", "O -2.142 -0.124 -1.356", "O 1.876 0.224 -1.113", "O -1.164 -2.657 -1.701", "H -0.267 0.973 0.951", "H -1.206 -2.236 2.071", "H 1.039 -0.980 2.589", "H 2.047 3.628 0.047", "H 0.013 4.102 0.983", "H 1.683 3.198 2.266", "H 0.095 -2.331 -0.514", "H -1.701 0.050 -0.484", "H -1.731 0.503 -1.970", "H 1.523 -0.603 -0.713", "H 1.513 0.929 -0.532", "H -1.554 -1.746 -1.684", "H -0.784 -2.754 -2.588"], "saddle 3": ["O 1.390 0.380 1.394", "Ge -0.030 1.506 1.161", "Si -2.736 -1.318 -0.096", "O -0.846 1.103 -0.362", "O 0.609 -2.248 1.557", "O 0.789 0.523 -2.354", "O 3.037 0.541 -0.825", "H 2.035 0.461 0.649", "H -0.918 1.201 2.378", "H 0.513 2.945 1.100", "H -2.150 -2.491 0.666", "H -3.186 -2.001 -1.366", "H -4.047 -1.136 0.633", "H -1.639 0.114 -0.249", "H -0.306 -2.259 1.229", "H 0.886 -1.301 1.486", "H 0.142 0.772 -1.622", "H 0.707 1.223 -3.019", "H 3.471 1.405 -0.896", "H 2.279 0.580 -1.465"], "the products' complex": ["O 1.089 0.395 1.842", "Ge -0.007 1.794 1.409", "Si -0.587 -2.542 -0.176", "O -0.798 1.499 -0.125", "O 0.787 0.780 -2.020", "O -3.223 0.549 -0.069", "O 2.788 -0.010 -0.365", "H 1.746 0.245 1.123", "H 0.889 3.057 1.347", "H -0.997 1.825 2.593", "H -1.018 -3.952 -0.346", "H -0.789 -1.813 -1.451", "H -1.396 -1.910 0.894", "H 0.848 -2.511 0.194", "H 0.133 1.064 -1.279", "H 0.381 0.003 -2.432", "H -3.171 -0.302 0.389", "H -2.268 0.900 -0.070", "H 3.489 0.656 -0.429", "H 2.104 0.272 -1.030"]}, "run_times": ["search by a learned potential (OrbMol-v2) plus a model of solvation, 2 runs (11 to 20 atoms): 298 to 1,519 s each on 16 vCPUs (AMD EPYC).", "convergence of saddles, with the descents to their ends, by B3LYP-D4 in C-PCM water, in PySCF, 4 runs (20 atoms): 249 to 692 s each on 8 vCPUs (AMD EPYC).", "relaxation of the lowest candidates by B3LYP-D4 in C-PCM water, in PySCF, 4 runs (20 atoms): 251 to 332 s each on 8 vCPUs (AMD EPYC).", "vibrations by B3LYP-D4 in C-PCM water, in PySCF, 7 runs (20 atoms): 260 to 369 s each on 16 vCPUs (AMD EPYC).", "search by a learned potential (OrbMol-v2) plus a model of solvation, 4 runs (3 to 9 atoms): 10 to 135 s each on 4 vCPUs (AMD EPYC).", "relaxation of the lowest candidates by B3LYP-D4 in C-PCM water, in PySCF, 5 runs (3 to 11 atoms): 15 to 108 s each on 4 vCPUs (AMD EPYC).", "vibrations by B3LYP-D4 in C-PCM water, in PySCF, 5 runs (3 to 11 atoms): 7 to 107 s each on 4 vCPUs (AMD EPYC).", "def2-TZVPD single points in PySCF, in four functionals in SMD water, and in ωB97M-V also in C-PCM and a vacuum, 12 runs (3 to 20 atoms): 18 to 455 s each on 4 vCPUs (AMD EPYC, Intel Xeon)."]}